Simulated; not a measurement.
{"formula": "VRuBi", "space_group": "P4/nmm", "property": "Bader charges", "method": {"name": "r²SCAN+rVV10, with Bader's analysis of the density", "program": "our DFT code", "known_error": "In our tests on over 100 crystals, our DFT code's and VASP's mean charges of an element differed by 0.01 e in the median, and by about 0.3 e at most, in perchlorates, where our DFT code's match a calculation with all the electrons."}, "notes": ["A Bader charge is not an oxidation state: in a salt it's usually smaller, and in an alloy it also counts how the atoms share the space.", "Our own script averages the atoms' charges, and gives any maximum of the density on a bond between two like atoms of a non-metal or metalloid to those atoms.", "Electrons between the atoms, as in an electride, count as an atom's unless the density has a maximum there.", "The values leave out spin–orbit coupling."], "structure": {"origin_choice": 2, "cell": {"a": 3.08, "c": 11.66}, "sites": [["V", "2c", 0.25, 0.25, 0.0641], ["Ru", "2c", 0.25, 0.25, 0.8191], ["Bi", "2c", 0.25, 0.25, 0.3488]], "relaxed_in": "r²SCAN+rVV10", "starting_structure": "a calculated one from the Alexandria database"}, "values": {"mean_charges_e": {"V": 0.77, "Ru": -0.92, "Bi": 0.14}, "mean_basin_volumes_Å3": {"V": 10.8, "Ru": 18.2, "Bi": 26.3}}, "ground_state": {"method": "r²SCAN+rVV10", "program": "our DFT code", "energy_above_hull_meV_per_atom": 115, "magnetic_order": "none"}, "run_times": {"this_property": ["Our DFT code, r²SCAN+rVV10 single point with Bader charges (6 atoms, 768 k-points): 16 s on 4 vCPUs (AMD EPYC)."]}}